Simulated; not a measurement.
{"formula": "LiNpClF4", "space_group": "C2/m", "property": "refractive index and optical absorption", "method": {"name": "r²SCAN by independent particles, moved to HSE06's gap, without excitons, local fields, phonons or spin–orbit coupling", "program": "dft", "known_error": "We have no test on magnets, and in our tests on 54 other crystals with direct gaps over 1.2 eV, it missed the refractive index measured below the gap by 3% on average."}, "notes": ["Spin–orbit coupling, which is left out, splits a partly filled f shell, and may change the gap and this spectrum markedly.", "The onsets share the error of HSE06's gap. We have no test on such magnets, and in our tests on four magnetic dioxides of actinides HSE06 missed the measured gap by 0.3 eV on average.", "Coordinates of k are in the reciprocal axes of the conventional cell.", "The remaining notes are on the crystal's structure and ground state.", "A partly filled 5f shell has several states in r²SCAN, and a calculation can end in one that is up to 0.1 eV per atom above the lowest, with another gap and another ranking of the magnetic orders.", "The ground state's moments on neptunium are the spins alone, without the orbital moments that spin–orbit coupling brings. The real moments on neptunium, and their order, may be quite different, or they may vanish.", "r²SCAN puts the filled 5f levels of neptunium too high and the empty ones too low, so the real gap may be much wider than r²SCAN's, as it was by 1.5 to 2 eV in our tests of three dioxides.", "r²SCAN can choose the wrong magnetic order, or give one to a crystal that really has none."], "caution": "Some of these results are doubtful; see the notes after them.", "values": {"refractive_index_at_long_wavelengths": 1.6, "electronic_permittivity": 2.56, "refractive_index_at_589_nm": 1.62, "refractive_index_at_589_nm_by_polarisation": {"along b": 1.56, "nearly perpendicular to the ab plane": 1.61, "at 6° from a": 1.69}, "birefringence_at_long_wavelengths": 0.122, "birefringence_at_589_nm": 0.137, "abbe_number": 40, "onset_of_direct_absorption_at_1_per_μm_eV": 3.85, "onset_above_band_gap_eV": 0.25, "onset_of_direct_absorption_at_10_per_μm_eV": 5.66, "direct_absorption_at_589_nm_per_μm": 0, "efficiency_of_an_ideal_solar_cell_0.5_μm_thick_by_direct_absorption_percent": 0.3}, "structure": {"cell": {"a": 10.267, "b": 7.095, "c": 6.885, "beta": 107.55}, "sites": [["Li", "4i", 0.13, 0, 0.2738], ["Np", "4i", 0.2706, 0, 0.8743], ["Cl", "4i", 0.4946, 0, 0.2358], ["F", "4i", 0.0557, 0, 0.8256], ["F", "4i", 0.198, 0, 0.5516], ["F", "8j", 0.2126, 0.1882, 0.148]], "relaxed_in": "r²SCAN", "starting_structure": "a calculated one from the Alexandria database"}, "ground_state": {"method": "r²SCAN", "program": "dft", "energy_above_hull_meV_per_atom": 17, "magnetic_order": "ferromagnetic", "kind_of_order_is_decided_in_this_method": false}, "notes_on_the_results": {"notes": ["Every transition is moved up by 2.15 eV, which makes the least direct gap 3.62 eV, as in HSE06. The band gap in HSE06 is 3.60 eV, and without phonons nothing is absorbed between the two.", "The transition across r²SCAN's least direct gap, at the zone-boundary point k = (1, 0, −0.5), is forbidden or nearly so: its Kane energy 2|p|²/m is under 0.01 eV. No transition at that point up to 3.0 eV higher has a mean Kane energy of 1 eV.", "Some polarisation reaches 1 per μm at 3.74 eV, and at 4.22 eV all of them do, a spread of 0.48 eV. The first polarisation lies at 21° from a and the last along b, 90° apart. In between, the strongest absorption falls back to 1.7 per μm, at 4.12 eV.", "Up to 11 eV, the mean ε₂, smoothed by 0.1 eV, has 7 peaks, of which the lowest in energy and the most prominent are 0.25 at 4.3 eV, 1.2 at 5.8 eV, 1.8 at 9.0 eV and 1.6 at 9.9 eV.", "The shift exceeds the gap that it corrects, so the strength of the absorption near the edge is uncertain. Where that absorption is strong, the index is uncertain too, even at long wavelengths. In a magnet one shift for all transitions is crude, and those within an ion's own shell, which colour many such crystals, are missing. With Np, spin–orbit coupling could lower the edge by anything from almost nothing to about 1.2 eV, and no value from this spectrum is corrected for that. If p, d or f levels of Np form a band edge, spin–orbit coupling mixes them, which can brighten a weak or forbidden transition, though not one that parity forbids, and can shrink the spread between polarisations. r²SCAN misplaces the f levels of Np, so the transitions from or to them are unreliable.", "The remaining notes are on the crystal's structure and ground state.", "The magnetic order is undecided, since the lowest states are too close to rank with confidence.", "The gap depends on the order: in r²SCAN and on the same k-points, another state, with opposed spins and no net moment, has a gap that is 0.17 eV wider."]}, "run_times": {"this_property": ["HSE06 single point with band energies, 2 runs (14 atoms, 30 k-points, bands at 5 k-points, spin-polarised): 3.2 to 3.5 min each on 16 vCPUs (Intel Xeon).", "PBEsol+U single point, 2 runs (14 atoms, 12 k-points, spin-polarised): 9 to 19 s each on 4 vCPUs (Intel Xeon).", "PBEsol+U search for the lowest filling of the orbitals (14 atoms, 12 k-points, spin-polarised, light settings): 95 s on 4 vCPUs (Intel Xeon).", "r²SCAN single point with independent-particle optics, 2 runs (14 atoms, 180 k-points, spin-polarised): 53 s (1 k-point for the optics, 44 empty bands) and 22 min (73 empty bands, k·p interpolation between the k-points) on 16 vCPUs (Intel Xeon).", "Together these used 8.1 vCPU-hours."]}}